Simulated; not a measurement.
{"formula": "KNaCoO3", "space_group": "C2/c", "property": "magnetocrystalline anisotropy and orbital moments", "method": {"name": "r²SCAN with spin–orbit coupling, in the projected form, by second variation", "program": "dft", "known_error": "Our tests hardly cover such a crystal, and so don't give its error. r²SCAN has no unique form for spins that can tilt. On 60 random magnets with small cells, in the DFT code but with older PAW data and coarser k-meshes, the spin–orbit part in its multicollinear form, which we trust less, differed from the projected form's by a median of 21%, and had the other sign for 6. In the projected form, second variation came within 10% of self-consistent runs for 56 of the 58 of those that had both."}, "notes": ["None of the insulators with first-row d³ or high-spin d⁵ ions that we set against measurement had a measured anisotropy over 0.3 meV per magnetic atom. Where the calculated one was larger, PBE and r²SCAN have differed by as much as a factor of two or three.", "The anisotropy is for 0 K, and includes the dipolar energy. We haven't tested the orbital moments against measurements.", "An element's sites are numbered as they come in the structure.", "The remaining notes are on the crystal's structure and ground state.", "In our tests on oxides, the gap in r²SCAN with a U missed measured ones by 0.5 eV on average, and was about as often too wide as too narrow.", "r²SCAN+U can choose the wrong magnetic order, or give one to a crystal that really has none."], "caution": "Some of these results are doubtful; see the notes after them.", "values": {"anisotropy_constant_MJ_per_m3": 0.84, "anisotropy_energy_meV_per_magnetic_atom": 0.42, "easy_axis": "[0.83 0 1]", "hard_axis": "[1 0 −0.89]", "direction_is_clear_of_the_known_error": null, "orbital_moments_μB": {"spins along [0.83 0 1]": {"Co": 0.025, "O1": 0.01, "O2": -0.003}, "spins along b": {"Co": 0.042, "O1": -0.002, "O2": 0.001}}}, "structure": {"cell": {"a": 5.596, "b": 10.947, "c": 5.274, "beta": 98.64}, "sites": [["K", "4e", 0, 0.2444, 0.25], ["Na", "4e", 0, 0.9224, 0.25], ["Co", "4e", 0, 0.5558, 0.25], ["O", "4e", 0, 0.7138, 0.25], ["O", "8f", 0.2076, 0.4629, 0.5036]], "relaxed_in": "r²SCAN+U (U = 2.3 eV on Co)", "starting_structure": "a calculated one from the Alexandria database"}, "ground_state": {"method": "r²SCAN+U", "program": "dft", "energy_above_hull_meV_per_atom": 31, "magnetic_order": "antiferromagnetic"}, "notes_on_the_results": {"notes": ["In the calculated order, spins are opposed in all of the Co–Co pairs at 2.91 Å. The real crystal's pattern can be another.", "These values may be far off, even in sign, since it is an insulator whose Co has 4 of one spin's d orbitals, and 1 of the other's, over 80% full.", "Spin–orbit coupling is added to the collinear state by second variation. In r²SCAN the spin moments within atomic spheres are Co ±1.99, O1 ±0.38, O2 ±0.15 μB. This calculation leaves out the U, so its moments and gap differ from the ground state's. The magnetic atoms are taken to be those of Co. Without spin–orbit coupling, and on a rough k-mesh, the gap is about 0.8 eV.", "The easiest direction comes out as [0.83 0 1]. Spins along b cost 0.42 meV per magnetic atom more, and along [1 0 −0.89], the hardest, 0.74. The barrier between the first two is K = 0.84 MJ/m³.", "In meV per magnetic atom, the energy along b less that along [0.83 0 1] is made of +0.45 from spin–orbit coupling in second variation and −0.03 from the dipolar fields between the atoms (without a sample's shape). Half the change in each element's spin–orbit energy is K −0.01, Na +0.00, Co +0.40, O +0.05. That splits what two elements cause together equally between them, and would add up to the first part if second order were exact.", "Orbital moments are means over a site's atoms, projected on orthogonalised (Löwdin) atomic orbitals, in second variation, and positive where parallel to the atom's spin.", "The dipolar part is summed over the spin density of the run without spin–orbit coupling. It leaves out each atom's field on itself, taking an atom to be all the points that lie nearest to it.", "In its projected form, r²SCAN sees the spin density only along the direction that is being tested, so a tilt of the spins away from that direction has no exchange field.", "The finest k-mesh has 768 points, with a smearing of 0.05 eV. The directions are compared by their free energies at that smearing. The PAW data and the cutoff, of 594 eV, are the defaults of the DFT code."]}, "run_times": {"this_property": ["r²SCAN single point, 2 runs (12 atoms, spin-polarised): 33 s (64 k-points) and 40 s (96 k-points) on 4 vCPUs (Intel Xeon).", "NumPy and SciPy, dipolar sum over the spin density: 10 s on 4 vCPUs (Intel Xeon).", "r²SCAN single point with force-theorem magnetic anisotropy, continued from the converged state (12 atoms, 96 k-points, 768-point k-mesh for the non-self-consistent bands, spin-polarised): 5.6 min on 4 vCPUs (Intel Xeon).", "Together these used 28 vCPU-minutes."]}}